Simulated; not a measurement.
{"formula": "La6Ge2VS14", "space_group": "P3", "property": "refractive index and optical absorption", "method": {"name": "r²SCAN by independent particles, moved to HSE06's gap, without excitons, local fields, phonons or spin–orbit coupling", "program": "dft", "known_error": "We have no test on magnets, and in our tests on 54 other crystals with direct gaps over 1.2 eV, it missed the refractive index measured below the gap by 3% on average."}, "notes": ["In a magnet one shift for all transitions is crude, and those within an ion's own shell, which colour many such crystals, are missing. r²SCAN misplaces the f levels of La, so the transitions from or to them are unreliable.", "HSE06 can open a false gap in a magnetic chalcogenide, pnictide or intermetallic compound of V, Cr, Fe, Co or Ni that is really a metal, or make a real gap far too wide: in one of our tests three times the measured one.", "The onsets share the error of HSE06's gap. In our tests on 44 magnetic insulators of 3d metals, HSE06 missed the measured gap, mostly an edge of absorption, by 0.7 eV on average, and was usually too wide.", "The remaining notes are on the crystal's structure and ground state.", "r²SCAN can choose the wrong magnetic order, or give one to a crystal that really has none."], "caution": "The crystal's structure or ground state is in some doubt; see the notes after the results.", "structure": {"cell": {"a": 10.37, "c": 5.846}, "sites": [["La", "3d", 0.0219, 0.4592, 0], ["La", "3d", 0.3102, 0.2082, 0.5031], ["Ge", "1a", 0, 0, 0.9219], ["Ge", "1b", "1/3", "2/3", 0.4142], ["V", "1c", "2/3", "1/3", 0.2688], ["S", "1a", 0, 0, 0.2942], ["S", "1b", "1/3", "2/3", 0.7869], ["S", "3d", 0.0789, 0.2251, 0.7738], ["S", "3d", 0.1887, 0.7475, 0.2675], ["S", "3d", 0.4269, 0.2474, 0.0332], ["S", "3d", 0.5096, 0.0936, 0.5003]], "relaxed_in": "r²SCAN", "starting_structure": "a guess, made by putting other elements into another crystal's structure, and relaxing or resizing it with learned potentials"}, "values": {"refractive_index_at_long_wavelengths": 2.47, "electronic_permittivity": 6.11, "refractive_index_at_589_nm": 2.62, "refractive_index_at_589_nm_by_polarisation": {"across c": 2.63, "along c": 2.6}, "birefringence_at_long_wavelengths": 0.025, "birefringence_at_589_nm": 0.034, "abbe_number": null, "onset_of_direct_absorption_at_1_per_μm_eV": 2.43, "onset_above_band_gap_eV": 0.22, "onset_of_direct_absorption_at_10_per_μm_eV": 4.06, "direct_absorption_at_589_nm_per_μm": 0, "efficiency_of_an_ideal_solar_cell_0.5_μm_thick_by_direct_absorption_percent": 11.6}, "ground_state": {"method": "r²SCAN", "program": "dft", "energy_above_hull_meV_per_atom": 0, "magnetic_order": "antiferromagnetic"}, "notes_on_the_results": {"notes": ["Every transition is moved up by 0.95 eV, which makes the least direct gap 2.23 eV, as in HSE06. That is also its band gap, to within 0.02 eV.", "The transition across r²SCAN's least direct gap is forbidden or nearly so: its Kane energy 2|p|²/m is under 0.01 eV. The first transition at that point whose mean Kane energy is 1 eV or more lies 2.19 eV higher.", "The polarisations' onsets lie close together: their spread, from where one reaches 1 per μm to where all do, is 0.05 eV.", "Up to 9 eV, the mean ε₂, smoothed by 0.1 eV, has peaks of 0.47 at 2.6 eV, 1.2 at 3.5 eV and 9.7 at 7.4 eV.", "The mean index rises by 0.0921 from 656 to 486 nm, for an Abbe number of 17.6, which doesn't count, since the crystal absorbs at or near those wavelengths.", "Sunlight (AM1.5G) offers 10.3 mA/cm² above the band gap of 2.22 eV, of which a film 500 nm thick on a mirror, with no reflection at its front, absorbs 6.6. With only the radiative loss of a perfect absorber with that gap, a film's efficiency would be 11.6%.", "The remaining notes are on the crystal's structure and ground state.", "Without a U, the gap in r²SCAN of a compound with moments on an open d shell can be several times too narrow."]}, "run_times": {"this_property": ["HSE06 single point with band energies (46 atoms, 8 k-points, bands at 5 k-points, spin-polarised): 5.0 min on 32 vCPUs (AMD EPYC).", "r²SCAN single point with independent-particle optics (46 atoms, 64 k-points, 545 bands, k·p interpolation between the k-points, spin-polarised): 8.7 min on 32 vCPUs (AMD EPYC).", "r²SCAN single point with independent-particle optics (46 atoms, 64 k-points, 1 k-point for the optics, 221 empty bands, spin-polarised): 21 min on 16 vCPUs (AMD EPYC).", "Together these used 13 vCPU-hours."]}}